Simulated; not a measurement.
{"formula": "RbNa2Sn2Cl7", "space_group": "Imm2", "property": "Mössbauer parameters", "of": {"nucleus": "119Sn"}, "method": {"name": "r²SCAN+rVV10", "program": "dft", "known_error": "In our tests its isomer shifts missed 27 measured ones by 0.12 mm/s on average, and its splittings were typically a quarter off, and too large for tin(II)."}, "notes": ["The parameters are for atoms at rest. Velocities are for the γ ray of 23.87 keV. The splitting has the sign of eQVzz, for the excited level's tabulated quadrupole moment Q of −132 mb (Stone, IAEA, INDC(NDS)-0833, 2021).", "The isomer shift is against CaSnO₃ or SnO₂, from the density at the nucleus by a straight line that is fitted to the measured shifts of 27 sites. How well it ranks similar crystals hasn't been tested.", "Spin–orbit coupling is left out, which can move the gradients at and beside Sn. In our tests it moved some heavy elements' by next to nothing, and Bi's in Bi₂Se₃ by over half.", "The remaining notes are on the crystal's structure and ground state.", "The gap of a halide in r²SCAN+rVV10 is typically 25 to 35% too narrow, by our tests.", "With spin–orbit coupling a gap in r²SCAN+rVV10 is usually too narrow, so it needn't be nearer the real one than the gap without."], "caution": "The crystal's structure or ground state is in some doubt; see the notes after the results.", "structure": {"cell": {"a": 5.533, "b": 21.523, "c": 5.666}, "sites": [["Rb", "2a", 0, 0, 0], ["Na", "4d", 0, 0.2521, 0.4572], ["Sn", "4d", 0, 0.3763, 1], ["Cl", "2b", 0, 0.5, 1.0499], ["Cl", "4d", 0, 0.117, 0.4696], ["Cl", "4d", 0, 0.2419, 0.9489], ["Cl", "4d", 0, 0.388, 0.5508]], "relaxed_in": "r²SCAN+rVV10", "starting_structure": "a calculated one from the Alexandria database"}, "values": {"sites": {"Sn": {"isomer_shift_mm_per_s": 4.01, "quadrupole_splitting_mm_per_s": 0.66, "Vzz_1e21_V_per_m2": -7.99, "asymmetry": 0.06, "Vzz_axis": "at 12° to its shortest bond (to Cl)"}}}, "ground_state": {"method": "r²SCAN+rVV10", "program": "dft", "energy_above_hull_meV_per_atom": 59, "magnetic_order": "none"}, "notes_on_the_results": {"notes": ["By Löwdin's projections, Sn's valence shell holds 1.88 s and 1.46 p electrons, of which the p orbital along the axis of Vzz holds 0.52 electrons, and the two across it 0.47 each on average. These counts move charge from anions to cations, so they compare only between sites with like neighbours, and to about 0.03 electron. In our tests an imbalance of under 0.2 electron followed the gradient poorly. In a few test crystals an s electron was worth about +3.6 mm/s of shift, and a p electron −0.4.", "The remaining notes are on the crystal's structure and ground state.", "The crystal's relaxation moved far from the starting structure."]}, "run_times": {"this_property": ["r²SCAN+rVV10 single point with electric field gradients (12 atoms, 147 k-points): 46 s on 4 vCPUs (Intel Xeon).", "r²SCAN+rVV10 single point (12 atoms, 147 k-points): 61 s on 4 vCPUs (Intel Xeon).", "Together these used 7.1 vCPU-minutes."]}}